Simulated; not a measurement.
{"material": "amorphous SiO₂/largely crystalline HfO₂ with an oxide layer of 75% Mg and 25% W", "family": "dipole layers between amorphous silica and largely crystalline hafnia", "design": {"dopant": "Mg", "codopant": "W", "share": 25}, "added_cations_1e14_per_cm2": {"Mg": 5.44, "W": 1.81}, "method": "Learned potentials made this structure. NEP89 quenched the two films, and PET-MAD relaxed them, and then, with every mass set to 25 u, melted the middle of the stack at 5000 K, held it at 3200 K for 4.5 ps, cooled it to 1400 K in 9 ps and then to 100 K, and relaxed it. r²SCAN in our DFT code at 500 eV (PAW, Γ point, dipole correction) then relaxed it for up to 12 steps, towards 0.12 eV/Å. Atoms tagged 0 stayed where the potentials put them, and those tagged 2 moved as one body. The undoped stacks' and crystalline oxides' values were calculated beforehand in our DFT code, with the same PAW files. A threshold shift is the vacuum step of a blank, which is the same stack with a layer of HfO₂, less this stack's.", "check_against_measurements": {"summary": "This method missed its check against measured shifts twice. At first, against the stack with no layer, only three of La, Al, Y, Mg and Sc had the right sign, where four were asked. The blank was brought in after that, and Ti, Ta, Sr and three lanthanides were tried, the last with Y standing in for them in the melt. Differences between layers were then 0.32 V off (root mean square), where 0.25 was allowed and predicting no change gives 0.44. Against the blank, ten of the 11 shifts were too negative, and two of the three measured as positive weren't reproduced. The most negative shift was about twice the largest reported for it, and for the four new elements with negative measured shifts, differences were no better than predicting none. So the check supports a large change's direction, and not its size. Most measured doses are unknown, and two values are inferred from abstracts. The other elements, and the gap, thickness and energy, are unchecked.", "properties": {"threshold shift": {"bar": "missed, with differences between layers 0.32 V off, where 0.25 was allowed and predicting no change gives 0.44, and two of three measured positive shifts not reproduced", "least_change_taken_as_resolved": "0.75 V"}}}, "limits": "There is no silicon channel, gate metal or fixed charge, and the layer was put at the interface by hand. The potentials have no explicit long-range electrostatics. PET-MAD's energies favour large dipoles more than r²SCAN's do, so it probably exaggerates differences between layers. The slab's free faces can set its gap. The melt's height is fixed by an assumed volume for each oxide, which the added thickness mostly repeats.", "zero_of_the_shifts": "The blank only adds HfO₂ to HfO₂, which should shift nothing, yet its vacuum step lies 0.26 ± 0.05 V from that of the stack with no layer, for an unknown cause. So the zero of these shifts is unsure by about that much, and those from the blank were mostly more negative than the measured ones. This layer's mean shift is negative from the blank and positive from the stack with no layer, so the calculation doesn't show which way it moves a threshold.", "cells": 127, "threshold_shift_V": {"mean": -0.252, "standard_error": 0.067}, "added_thickness_angstrom": {"mean": 2.176, "standard_error": 0.024}, "slab_gap_r2SCAN_plus_HSE06_opening_eV": {"mean": 4.112, "standard_error": 0.057}, "energy_per_cation_from_crystalline_oxide_eV": {"mean": 0.105, "standard_error": 0.031}, "single_cells_shifts_V": [-2.08, -0.85, 0.38, -0.32, -0.23, -0.46, -0.51, -0.74, -0.41, -0.95, -0.69, -1.6, -0.27, -0.45, -0.73, -0.06, -0.82, -1.3, 0.44, 0.16, -1.86, 0.05, -0.58, 0.35, 0.56, 0.62, 0.33, 0.7, -0.51, 1.42, 0.87, -0.97, -0.73, 0.32, 0.51, -0.85, -1.12, -0.33, -0.18, -0.28, -0.29, -0.45, -0.25, -1.53, -0.94, -0.74, 0.61, 1.49, -0.67, 0.12, -0.91, 0.03, -0.18, 0.19, -0.27, 0.12, -1.72, 0.06, -0.69, -0.23, 0.86, -1.87, 0.81, 0.11, -0.45, -0.43, -1.43, 0.05, -1.47, -0.2, -0.67, -0.06, 0.64, 0.78, 0.15, -0.0, 0.08, -0.79, -1.2, -0.8, -0.5, -0.49, -0.11, -0.81, -0.36, -1.34, -0.33, -0.7, -0.42, 0.75, -0.43, 0.51, 0.33, 0.24, 0.52, -0.59, -1.1, -0.92, -2.26, -0.54, 0.39, -0.36, 0.5, -0.62, -0.49, 0.71, 0.94, -1.11, -1.73, -0.35, -0.18, 1.24, 1.19, 0.33, 0.0, 0.4, -0.99, 1.27, 0.32, -0.55, 0.67, 1.11, -0.29, -0.38, -0.35, 0.53, -0.3], "report": "Means over 127 cells, each ± its standard error. Learned potentials melted, quenched and relaxed them, and r²SCAN relaxed their middles further.\nLeft out: 1 because the gap was under 0.2 eV.\nThreshold shift from the blank: −0.25 ± 0.07 V. Single cells scatter by 0.76 V, with quartiles of −0.71, −0.30 and +0.33 V.\nThat is a dipole of −0.09 ± 0.02 D for each added cation, counted positive where the hafnia's side is positive.\nFrom the stack with no layer, the shift would be +0.02 ± 0.08 V. The check against measurements didn't settle which zero is better. Of its oxygens, 46% also bind Si and 54% Hf. Its depths have a standard deviation of 2.2 Å.\nW: effective coordination number 4.5, with W–O bonds of 1.83 Å. Of its oxygens, 14% also bind Si and 59% Hf. Its depths have a standard deviation of 1.2 Å.\nAgainst the stack with no layer, Si–O–Si bridges change by −1.6 ± 0.2 a cell, and oxygens on just one Si by +3.4 ± 0.4. Against the blank, whose HfO₂ itself opens about two bridges, they change by +0.4 ± 0.2 and −0.7 ± 0.3.\nThickness added to the stack with no layer: +2.18 ± 0.02 Å. The melt was held 2.18 Å taller, by an assumed 30.0 Å³ for each added cation with its oxygen, so this thickness mostly repeats an input.\nGap of the whole slab: 4.11 ± 0.06 eV, against 5.09 in the blank. It is r²SCAN's mean of 3.02 eV, plus the 1.10 eV that HSE06 adds in 4 of the cells.\nIn r²SCAN the highest filled state lies 95% on O, with 29% in the two unmelted outer layers. In r²SCAN the lowest empty state lies 54% on W, 39% on O, 6% on Hf, with 2% in the two unmelted outer layers. A state's shares are as our DFT code divides it among the atoms, and another division would give other shares.\nEnergy to take in a cation from MgO (space group 225, relaxed in r²SCAN in VASP) and WO₃ (space group 14, relaxed in r²SCAN in VASP): +0.11 ± 0.03 eV. It includes what the fast quench leaves in the glass.\nr²SCAN's root mean square force on the melted atoms was 0.17 eV/Å before it relaxed them. The largest force left in a cell has a median of 0.10 eV/Å, and is at most 1.37.", "run_times": ["melt and quench of 2 cells with the learned potential PET-MAD, 64 runs (164 atoms): 1,999 to 5,488 s each on 4 vCPUs (AMD EPYC, Intel Xeon).", "r²SCAN relaxation in our DFT code, 128 runs (164 atoms): 104 to 896 s each on 16 vCPUs (AMD EPYC, Intel Xeon).", "HSE06 single point in our DFT code, 4 runs (164 atoms): 408 to 715 s each on 16 vCPUs (AMD EPYC, Intel Xeon)."]}